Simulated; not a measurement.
{"formula": "CsAgO", "space_group": "I4/mmm", "property": "electric field gradients and quadrupole couplings", "method": {"name": "r²SCAN+rVV10", "program": "dft", "known_error": "In our tests on 74 crystals, 83 quadrupole couplings of various elements lay typically 10% from the measured ones, and within 25% four times in five, though small ones can be far off."}, "notes": ["The gradients are for atoms at rest. Vzz is the tensor's principal value of largest size. A coupling is the size of eQVzz/h, for the isotope's tabulated quadrupole moment Q (Stone, IAEA, INDC(NDS)-0833, 2021).", "The remaining notes are on the crystal's structure and ground state.", "A measured crystal that otherwise matches it is reported with a distortion to a lower symmetry, which the calculated one lacks.", "r²SCAN+rVV10 puts Cu's and Ag's filled d levels too high, so such a compound's gap is typically 0.8 to 1.5 eV too narrow, and can close."], "caution": "Some of these results are doubtful; see the notes after them.", "values": {"sites": {"Cs": {"Vzz_1e21_V_per_m2": -10.6, "asymmetry": 0.87, "isotope": "133Cs", "quadrupole_coupling_size_MHz": 0.882, "highest_NQR_line_MHz": 0.174}, "Ag": {"Vzz_1e21_V_per_m2": -23.4, "asymmetry": 0.15}, "O": {"Vzz_1e21_V_per_m2": -8.89, "asymmetry": 0.13, "Vzz_axis": "along c", "isotope": "17O", "quadrupole_coupling_size_MHz": 5.5, "highest_NQR_line_MHz": 1.64}}}, "structure": {"cell": {"a": 10.131, "c": 6.129}, "sites": [["Cs", "8i", 0.3036, 0, 0], ["Ag", "8h", 0.3572, 0.3572, 0], ["O", "8j", 0.2144, 0.5, 0]], "relaxed_in": "r²SCAN+rVV10", "starting_structure": "a measured one from the Crystallography Open Database"}, "ground_state": {"method": "r²SCAN+rVV10", "program": "dft", "energy_above_hull_meV_per_atom": 0, "magnetic_order": "none"}, "notes_on_the_results": {"notes": ["By Löwdin's projections, O's p orbital along the axis of Vzz holds 1.79 electrons, and the two across it 1.60 each on average. These counts move charge from anions to cations, so they compare only between sites with like neighbours, and to about 0.03 electron. In our tests an imbalance of under 0.2 electron followed the gradient poorly.", "Where the asymmetry is near 1, Vzz's sign and axis say little.", "The remaining notes are on the crystal's structure and ground state.", "The crystal's relaxation began in space group I4/m with 12 atoms in the primitive cell, and ended within 0.03 Å of the higher symmetry of space group I4/mmm.", "Learned potentials relaxed some other structures of this formula and put them higher, and DFT didn't calculate them, so one may still be lower."]}, "run_times": {"this_property": ["r²SCAN+rVV10 single point with electric field gradients (12 atoms, 160 k-points): 20 s on 4 vCPUs (AMD EPYC).", "r²SCAN+rVV10 single point (12 atoms, 160 k-points): 38 s on 4 vCPUs (AMD EPYC).", "Together these used 3.9 vCPU-minutes."]}}